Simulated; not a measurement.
{"formula": "Y2PdN2", "space_group": "I4/mmm", "property": "relaxed structure and formation energy", "method": {"name": "r²SCAN", "program": "dft", "known_error": "On compounds other than oxides and halides in our tests, it missed measured formation enthalpies by 0.06 eV per atom and volumes by 1.6% on average. Its competing phases and elements may have used one too. Put on one zero, their energies agreed within 0.13 meV per atom in nine of ten, but about one magnetic run in fifty ended in another state."}, "notes": ["A learned potential took the relaxation's first steps, and DFT finished it. No distortion of lower symmetry was looked for, except any that an order of spins or orbitals brings, so the crystal may be unstable against one.", "The hull is built from a list of measured and predicted phases of these elements, in the same method. Most of those were relaxed by a learned potential and then loosely by DFT, which in a few left the potential's cell as it was.", "In our tests the cohesive energies of 22 transition metals missed by 0.4 eV per atom on average, and a compound carries its elements' errors in proportion.", "The formation energy is relative to hcp Y (ferromagnetic in r²SCAN, unlike the real metal; the moments lower that metal by about 40 meV per Y atom), fcc Pd (ferromagnetic in r²SCAN, unlike the real metal; the moments lower that metal by about 10 meV per Pd atom) and N₂ molecules.", "Our list of phases has no other structure of this formula, so none was compared."], "caution": "Some of these results are doubtful; see the notes after them.", "structure": {"cell": {"a": 3.432, "c": 12.804}, "sites": [["Y", "4e", 0, 0, 0.3445], ["Pd", "2a", 0, 0, 0], ["N", "4e", 0, 0, 0.1649]], "relaxed_in": "r²SCAN", "before_relaxation": {"source": "a calculated one from the Alexandria database", "space_group": "I4/mmm", "cell": {"a": 3.457, "c": 12.878}, "sites": [["Y", "4e", 0, 0, 0.3442], ["Pd", "2a", 0, 0, 0], ["N", "4e", 0, 0, 0.1647]]}}, "values": {"formation_energy_eV_per_atom": -1.559, "energy_above_hull_meV_per_atom": 8, "cohesive_energy_eV_per_atom": 5.94, "band_gap_eV": 0.0, "states_at_fermi_level_per_eV_per_atom": 0.011, "unenhanced_sommerfeld_coefficient_mJ_per_K2_per_mol_of_atoms": 0.03, "density_g_per_cm3": 6.87, "volume_Å3_per_atom": 15.08, "magnetic_order": "none", "dimensions_of_bonding": 3, "is_polar": false, "nearest_neighbours_Å": {"Pd–N": 2.11, "Y–N": 2.3}, "neighbours": {"Y": "5 N (1 at 2.30 and 4 at 2.43 Å), 4 Pd at 3.14 Å and 8 Y at 3.43 Å", "Pd": "2 N at 2.11 Å (180° apart) and 8 Y at 3.14 Å", "N": "1 Pd at 2.11 Å and 5 Y (1 at 2.30 and 4 at 2.43 Å)"}, "shortest_distances_of_other_pairs_Å": {"Pd–Pd": 3.43}, "lowest_mixture_of_other_formulas": [{"formula": "YN", "space_group": "Fm-3m", "share_of_atoms": 0.8, "formation_energy_eV_per_atom": -1.959, "structure_is_from": "the Materials Project"}, {"formula": "Pd", "share_of_atoms": 0.2}], "energy_above_that_mixture_meV_per_atom": 8}, "notes_on_the_results": {"notes": ["The states at the Fermi level are averaged over about 0.1 eV. The mesh of k-points doesn't resolve so few, so they and the Sommerfeld coefficient are only rough.", "Through its 5 N, Y shares edges with 8 Y, and corners with 4 Y (Y–N–Y 174°). That count leaves out Pd.", "No lower state came from starting with parallel spins.", "It has no gap, as the valence and conduction bands overlap, by at least 0.12 eV.", "Its bands, in r²SCAN, touch or overlap only slightly, and that functional can close a real gap."]}, "run_times": {"relaxation_and_ground_state": ["The learned potential PET-MAD, first guess at the structure, which DFT may not use (5 atoms): 9 s on 4 vCPUs (Intel Xeon).", "r²SCAN single point, 6 runs (5 atoms): from 4 s (400 k-points, light settings) to 9 s (400 k-points, spin-polarised, light settings) on 4 vCPUs (AMD EPYC), summing to 44 s.", "r²SCAN relaxation (5 atoms, 243 k-points, 5 steps): 8 s on 4 vCPUs (AMD EPYC).", "r²SCAN single point with band energies, 3 runs (5 atoms, 400 k-points): from 6 s (bands at 14 k-points) to 9 s (bands at 174 k-points) on 4 vCPUs, summing to 22 s.", "r²SCAN single point with band energies (5 atoms, 400 k-points, bands at 849 k-points): 10 s on 16 vCPUs (AMD EPYC).", "Together these used 8.2 vCPU-minutes."]}}